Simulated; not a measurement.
{"formula": "RbTlCu2Cl4", "space_group": "I222", "property": "orbital make-up of the electronic states", "method": {"name": "r²SCAN+rVV10, with Löwdin's projections of the states", "program": "our DFT code", "known_error": "In our tests on 61 crystals, our DFT code and VASP agreed within 0.05 eV on a centre and 1 point on a share nine times in ten, but another choice of orbitals often changes a share by 10 to 60% of itself, and typically moves a centre by 0.1 eV, or by 0.3 for an early metal's d and 0.7 for a metal's p."}, "notes": ["Our DFT code projects the states on free atoms' orbitals, made orthogonal by Löwdin's method, and our own script averages over energy, so counts and shares are approximate.", "A shell's centre is the mean energy of the middle 80% of its filled states, over all its element's atoms, and its marks are the means around their 10% and 90% points. Its count includes its share of the bonds, so a formally empty shell has one too.", "Energies are from the valence-band top, and states are counted down to −12 eV, or −17 for Rb 4p, Tl 6s, Tl 6p and Cl 3p. A shell may have gaps between its marks, so its centre is a mean and needn't be a level. Weight in a distant band can pull a mark far out, and the centre too.", "The shares of the highest filled and the lowest empty state are means over any states that are degenerate with them. Those within 0.3 eV can differ, since a flatter band nearby can outweigh that state.", "These states are calculated without spin–orbit coupling, which would split Rb 4p and Tl 6p.", "The remaining notes are on the crystal's structure and ground state.", "r²SCAN binds monovalent Cu in halides too weakly against divalent Cu and the metal, by 0.3 to 0.5 eV for each Cu atom in our tests against measurement. So it makes the real CuCl, CuBr and CuI unstable, and halides with less Cu too stable.", "r²SCAN+rVV10 puts Cu's and Ag's filled d levels too high, so such a compound's gap is typically 1 to 2 eV too narrow, and can close.", "With spin–orbit coupling a gap in r²SCAN+rVV10 is usually too narrow, so it needn't be nearer the real one than the gap without."], "caution": "Some of these results are doubtful; see the notes after them.", "structure": {"cell": {"a": 7.411, "b": 7.558, "c": 7.564}, "sites": [["Rb", "2a", 0, 0, 0], ["Tl", "2c", 0, 0, 0.5], ["Cu", "4j", 0, 0.5, 0.1831], ["Cl", "8k", 0.1996, 0.3037, 0.7742]], "relaxed_in": "r²SCAN+rVV10", "starting_structure": "a calculated one from the Alexandria database"}, "values": {"filled_shells": {"Rb 4p": {"electrons_per_atom": 6.0, "centre_eV": -10.39, "lower_mark_eV": -10.5, "upper_mark_eV": -10.3}, "Tl 6s": {"electrons_per_atom": 1.9, "centre_eV": -4.38, "lower_mark_eV": -5.9, "upper_mark_eV": -2.0}, "Tl 6p": {"electrons_per_atom": 0.8, "centre_eV": null, "lower_mark_eV": null, "upper_mark_eV": -1.6}, "Cu 3d": {"electrons_per_atom": 9.7, "centre_eV": -1.09, "lower_mark_eV": -3.0, "upper_mark_eV": -0.6}, "Cl 3p": {"electrons_per_atom": 5.6, "centre_eV": -3.61, "lower_mark_eV": -5.2, "upper_mark_eV": -1.7}}, "shares_within_0.3_eV_of_the_valence_band_top_percent": {"Cu 3d": 71, "Cl 3p": 18, "the rest": 11}, "shares_within_0.3_eV_of_the_conduction_band_bottom_percent": {"Cl 3p": 17, "Tl 6p": 16, "Cu 3d": 10, "Tl 6s": 1, "the rest": 55}, "shares_of_the_highest_filled_state_percent": {"Cu 3d": 68, "Cl 3p": 20, "the rest": 12}, "shares_of_the_lowest_empty_state_percent": {"Cl 3p": 21, "Cu 3d": 16, "Tl 6s": 2, "the rest": 61}}, "ground_state": {"method": "r²SCAN+rVV10", "program": "our DFT code", "energy_above_hull_meV_per_atom": 39, "magnetic_order": "none"}, "notes_on_the_results": {"notes": ["Part of Tl 6p lies far down, among the s bands, which pull its lower mark down to −15.8 eV, and can pull its centre too, which comes out at −5.95 eV, so neither is given as a value.", "The highest energy at which Rb 4p holds most of the states is −10.29 eV, and the next band begins 4.00 eV above that.", "The rest of the states lies in shells that aren't named, such as most elements' outer s, or in no orbital, as between the atoms. At the conduction-band bottom it is so large that the named shells are a poor description. Most metals' empty p shells aren't projected on, so their neighbours' counts and shares take in part of that weight."]}, "run_times": {"this_property": ["Our DFT code, r²SCAN+rVV10 single point with density of states (8 atoms, 5×5×5 k-mesh, 11×11×11 k-mesh for the density of states): 42 s on 16 vCPUs (Intel Xeon)."]}}